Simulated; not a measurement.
{"formula": "Sc2Ru5AlSi2", "space_group": "P4/mbm", "property": "relaxed structure and formation energy", "method": {"name": "r²SCAN", "program": "dft", "known_error": "On alloys and other crystals with few anions or none in our tests, it missed measured formation enthalpies by 0.05 eV per atom and volumes by 1.5% on average. Its competing phases and elements may have used any of our builds. Put on one zero, their energies agreed within 0.13 meV per atom in nine of ten, but about one magnetic run in fifty ended in another state."}, "notes": ["A learned potential took the relaxation's first steps, and DFT finished it. No distortion of lower symmetry was looked for, except any that an order of spins or orbitals brings, so the crystal may be unstable against one.", "The hull is built from a list of measured and predicted phases of these elements, in the same method. Most of those were relaxed by a learned potential and then loosely by DFT, which in a few left the potential's cell as it was.", "In our tests the cohesive energies of 22 transition metals missed by 0.4 eV per atom on average, and a compound carries its elements' errors in proportion.", "The states at the Fermi level are averaged over about 0.1 eV.", "A label such as Ru1 counts that element's sites, in the structure's order.", "The formation energy is relative to hcp Sc (ferromagnetic in r²SCAN, unlike the real metal; the moments lower that metal by about 40 meV per Sc atom), hcp Ru, fcc Al and diamond Si.", "Our list of phases has no other structure of this formula, so none was compared."], "structure": {"cell": {"a": 9.673, "c": 3.157}, "sites": [["Sc", "4g", 0.1715, 0.6715, 0], ["Ru", "2c", 0, 0.5, 0.5], ["Ru", "8j", 0.0694, 0.2037, 0.5], ["Al", "2a", 0, 0, 0], ["Si", "4g", 0.3702, 0.8702, 0]], "relaxed_in": "r²SCAN", "before_relaxation": {"source": "a calculated one from the Alexandria database", "space_group": "P4/mbm", "cell": {"a": 9.719, "c": 3.185}, "sites": [["Sc", "4g", 0.1715, 0.6715, 0], ["Ru", "2c", 0, 0.5, 0.5], ["Ru", "8j", 0.0686, 0.2033, 0.5], ["Al", "2a", 0, 0, 0], ["Si", "4g", 0.3699, 0.8699, 0]]}}, "values": {"formation_energy_eV_per_atom": -0.75, "energy_above_hull_meV_per_atom": 0, "cohesive_energy_eV_per_atom": 6.0, "band_gap_eV": 0.0, "states_at_fermi_level_per_eV_per_atom": 0.6, "unenhanced_sommerfeld_coefficient_mJ_per_K2_per_mol_of_atoms": 1.42, "density_g_per_cm3": 7.63, "volume_Å3_per_atom": 14.77, "magnetic_order": "none", "dimensions_of_bonding": 3, "is_polar": false, "nearest_neighbours_Å": {"Ru–Si": 2.33, "Ru–Al": 2.61, "Sc–Si": 2.72}, "neighbours": {"Sc": "3 Si (1 at 2.72 and 2 at 2.94 Å), 10 Ru (2 at 2.83, 4 at 2.98 and 4 at 3.06 Å) and 2 Sc at 3.16 Å", "Ru1": "4 Si at 2.38 Å, 4 Sc at 2.83 Å and 6 Ru (4 at 2.94 and 2 at 3.16 Å)", "Ru2": "2 Si at 2.33 Å (85° apart), 2 Al at 2.61 Å, 6 Ru (3 at 2.94, 1 at 3.10 and 2 at 3.16 Å) and 4 Sc (2 at 2.98 and 2 at 3.06 Å)", "Al": "8 Ru at 2.61 Å [cube]", "Si": "6 Ru (4 at 2.33 and 2 at 2.38 Å) and 3 Sc (1 at 2.72 and 2 at 2.94 Å)"}, "shortest_distances_of_other_pairs_Å": {"Al–Al": 3.16, "Si–Si": 3.16, "Sc–Al": 3.58, "Al–Si": 3.79}, "lowest_mixture_of_other_formulas": [{"formula": "Sc2Ru5Si3", "space_group": "P4/mbm", "share_of_atoms": 0.5, "formation_energy_eV_per_atom": -0.788, "structure_is_by_analogy": true}, {"formula": "RuAl", "space_group": "Pm-3m", "share_of_atoms": 0.2, "formation_energy_eV_per_atom": -0.712, "structure_is_from": "the Materials Project"}, {"formula": "ScRu2", "space_group": "P6_3/mmc", "share_of_atoms": 0.15, "formation_energy_eV_per_atom": -0.404, "structure_is_from": "the Materials Project"}, {"formula": "ScRuSi", "space_group": "P-62m", "share_of_atoms": 0.15, "formation_energy_eV_per_atom": -0.969, "structure_is_from": "the Materials Project"}], "energy_above_that_mixture_meV_per_atom": -7}, "notes_on_the_results": {"notes": ["The relaxed crystal is itself among the listed phases, one from Alexandria.", "No lower state came from starting with parallel or opposed spins."]}, "run_times": {"relaxation_and_ground_state": ["The learned potential PET-MAD, first guess at the structure, which DFT may not use (20 atoms): 10 s on 4 vCPUs (Intel Xeon).", "r²SCAN single point, 8 runs: from 12 s (20 atoms, 108 k-points, light settings) to 74 s (40 atoms, 54 k-points, spin-polarised, light settings) on 4 vCPUs, summing to 4.1 min.", "r²SCAN single point, 3 runs (20 atoms, 108 k-points, spin-polarised, light settings): 7 to 15 s each on 16 vCPUs (AMD EPYC), summing to 35 s.", "r²SCAN relaxation (20 atoms, 126 k-points, 5 steps): 34 s on 4 vCPUs (Intel Xeon 6975P-C).", "r²SCAN relaxation (20 atoms, 288 k-points, 4 steps): 21 s on 16 vCPUs (Intel Xeon).", "r²SCAN single point with band energies (20 atoms, 144 k-points, bands at 108 k-points): 34 s on 4 vCPUs (AMD EPYC 9R45).", "Together these used 37 vCPU-minutes."]}}